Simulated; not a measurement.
{"formula": "BaSr3Ag4", "space_group": "Im-3m", "property": "orbital make-up of the electronic states", "method": {"name": "r²SCAN, with Löwdin's projections of the states", "program": "our DFT code", "known_error": "In our tests on 61 crystals, our DFT code and VASP agreed within 0.05 eV on a centre and 1 point on a share nine times in ten, but another choice of orbitals often changes a share by 10 to 60% of itself, and typically moves a centre by 0.1 eV, or by 0.3 for an early metal's d and 0.7 for a metal's p."}, "notes": ["Our DFT code projects the states on free atoms' orbitals, made orthogonal by Löwdin's method, and our own script averages over energy, so counts and shares are approximate.", "A shell's centre is the mean energy of the middle 80% of its filled states, over all its element's atoms, and its marks are the means around their 10% and 90% points. Its count includes its share of the bonds, so a formally empty shell has one too.", "Energies are from the Fermi level, and states are counted down to −12 eV, or −17 for Ba 5p. A shell may have gaps between its marks, so its centre is a mean and needn't be a level. Weight in a distant band can pull a mark far out, and the centre too.", "Densities of states are of both spins, and are converged to about 5%, except beside narrow peaks and in dips. Those at the Fermi level are averaged over about 0.1 eV, so beside a steep edge they take in its tail.", "The rest of the states lies in shells that aren't named, such as most elements' outer s, or in no orbital, as between the atoms. Most metals' empty p shells aren't projected on, so their neighbours' counts and shares take in part of that weight.", "The empty d shells of Ba and Sr are projected on for the shares, and not for the counts.", "The d shells of Ba and Sr are wide enough to take in part of the neighbours' states, so their weight at the Fermi level can be too high.", "These states are calculated without spin–orbit coupling, which would split Ba 5p."], "caution": "The crystal's structure or ground state is in some doubt; see the notes after the results.", "values": {"filled_shells": {"Ba 5p": {"electrons_per_atom": 6.0, "centre_eV": -14.24, "lower_mark_eV": -14.3, "upper_mark_eV": -14.2}, "Ag 4d": {"electrons_per_atom": 9.9, "centre_eV": -4.93, "lower_mark_eV": -5.1, "upper_mark_eV": -4.7}}, "states_at_the_fermi_level_per_eV_per_atom": 0.78, "mean_states_per_eV_per_atom_in_ranges_from_the_fermi_level": {"−1.5 to 0 eV": 0.34, "−0.3 to 0 eV": 0.73, "0 to 0.3 eV": 0.85, "0 to 1.5 eV": 0.68}, "shares_at_the_fermi_level_percent": {"Sr 4d": 48, "Ba 5d": 18, "Ag 4d": 2, "the rest": 31}, "states_at_the_fermi_level_per_eV_per_atom_of_its_element": {"Ba 5d": 1.15, "Sr 4d": 1.0, "Ag 4d": 0.033}}, "structure": {"cell": {"a": 7.882}, "sites": [["Ba", "2a", 0, 0, 0], ["Sr", "6b", 0, 0.5, 0.5], ["Ag", "8c", 0.25, 0.25, 0.25]], "relaxed_in": "r²SCAN", "starting_structure": "a calculated one from the Alexandria database"}, "ground_state": {"method": "r²SCAN", "program": "our DFT code", "energy_above_hull_meV_per_atom": 60, "magnetic_order": "none"}, "notes_on_the_results": {"notes": ["Within 1.5 eV of the Fermi level the density of states, per eV and atom and averaged over about 0.1 eV, is highest (0.95) at the upper end of that range. Within 1.5 eV of the Fermi level it is lowest (0.12) at −1.25 eV.", "The remaining notes are on the crystal's structure and ground state.", "Another structure of this formula, one built by analogy with a form of Sr₃CaAg₄, in space group Pm, lies 56 meV per atom below the crystal."]}, "run_times": {"this_property": ["Our DFT code, r²SCAN single point with density of states, 2 runs (8 atoms, 7×7×7 k-mesh, 12×12×12 k-mesh for the density of states): 52 to 62 s each on 4 vCPUs (Intel Xeon).", "Of these, the runs added for the analysis of the shells (methods run: r²SCAN) used 4.1 vCPU-minutes.", "Of these, the runs added for the analysis of the Fermi level (methods run: r²SCAN) used 3.5 vCPU-minutes.", "A calculation may also rest on runs that weren't added for it."]}}